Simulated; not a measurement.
{"formula": "CaPtInSn", "space_group": "Amm2", "property": "optical response and colour of a metal", "method": {"name": "r²SCAN", "program": "dft", "known_error": "In our tests on 21 metals, its reflectance near 633 nm missed the measured one by 4 percentage points in the median, but by 19 to 28 in copper, TiN and AuAl₂, and in an earlier test by 38 in VN."}, "notes": ["The spectrum is that of independent particles, without local fields or spin–orbit coupling. The free electrons' damping isn't calculated, but taken as 0.1 eV. The transitions between bands are smeared by 0.1 eV, and their lifetimes, which would smooth peaks and dips, are left out.", "A reflectance is a flat surface's at normal incidence, and the colour is that of its mirror reflection in daylight. They and ε are means over polarisations. The film is free-standing and has that mean ε, and the sunlight is AM1.5G. The sphere is far smaller than the wavelength, and a value for a range is a mean over photon energy.", "The lowest plasmon is taken as the first energy at which ε₁ rises through zero with an ε₂ under 2, or under 5 if that zero is sharp. The strongest peak of energy loss can lie far higher. Over 8 eV ε₁ often grazes zero, so the plasmon can be many eV wide, and another zero could have counted. Its energy hasn't been tested against measurement."], "structure": {"cell": {"a": 7.6, "b": 4.411, "c": 10.807}, "sites": [["Ca", "2a", 0, 0, 0], ["Ca", "2b", 0.5, 0, 0.1395], ["Pt", "2a", 0, 0, 0.2806], ["Pt", "2b", 0.5, 0, 0.8571], ["In", "4c", 0.2997, 0, 0.4297], ["Sn", "4c", 0.2023, 0, 0.7125]], "relaxed_in": "r²SCAN", "starting_structure": "a calculated one from the Open Quantum Materials Database"}, "values": {"unscreened_plasma_energy_of_free_electrons_eV": 4.23, "least_unscreened_plasma_energy_over_polarisations_eV": 3.71, "polarisation_of_plasmon_and_onset": "along b", "lowest_plasmon_eV": 12.38, "interband_onset_eV": null, "reflectance_percent": {"450 nm": 53, "550 nm": 52, "633 nm": 52, "650 nm": 52}, "permittivity_at_633_nm": {"ε1": -0.74, "ε2": 18}, "interband_ε2": {"0.5 eV": 39, "0.75 eV": 31, "1 eV": 29, "1.25 eV": 24, "1.5 eV": 22, "2 eV": 18, "3 eV": 12, "5 eV": 6.2}, "plasmonic_quality_−ε1/ε2_at_633_nm": 0.04, "colour_CIELAB": {"L*": 77, "a*": 1, "b*": 0, "C*": 1}, "sunlight_absorbed_by_an_opaque_piece_percent": 43, "daylight_through_a_10_nm_film_percent": 26, "width_of_hyperbolic_range_eV": 0.0, "absorption_of_a_small_sphere_in_water_um2_per_um3": {"400 to 700 nm": 17, "700 to 1350 nm": 6.2}, "mean_interband_ε2_from_800_to_2500_nm": 28}, "ground_state": {"method": "r²SCAN", "program": "dft", "energy_above_hull_meV_per_atom": 0, "magnetic_order": "none"}, "notes_on_the_results": {"notes": ["The free electrons' plasma energy is 4.23 eV (4.1 along a, 4.8 along b and 3.7 along c). The plasmon is given for light polarised along b, where the crystal conducts best. That polarisation's ε₁ first rises through zero at 1.74 eV, but with an ε₂ of 13 that is too damped to count as a plasmon. The lowest zero that is sharp, or has little loss, is the plasmon at 12.38 eV.", "For light polarised along b, the ε₂ of the transitions between bands is already over 1 at 0.3 eV, the lowest energy that is looked at, so no onset is given. A clear window, in which it stays under 1 just above the plasmon, is looked for only where the plasmon lies under 5 eV.", "At 633 nm, by axis, ε is −2.9 + 18i along a, 3.0 + 13i along b and −2.3 + 23i along c. Depending on the polarisation, it reflects 55% along a, 44% along b and 58% along c, a contrast of 14 points.", "The absorption of a small sphere of it in water has no strong, clear peak between 0.5 and 5 eV, but rises to 79 μm² per μm³ by 5 eV. The sphere's plasmon needs ε₁ near −3.5 and a small ε₂.", "From 1.75 eV to 3.13 eV, ε₁ is negative for one polarisation and positive for another, and that is the widest of several such stretches. But to count as hyperbolic it has to be larger in size than ε₂ in both, and no such range is 0.05 eV wide. Within that stretch it comes nearest at 2.52 eV, where ε is −1.8 + 16i along a, 3.1 + 14i along b and −4.4 + 17i along c."]}, "run_times": {"this_property": ["r²SCAN single point with independent-particle optics (8 atoms, 320 k-points, 80-point k-mesh for the optics, 128 bands, k·p interpolation between the k-points): 1.7 min on 4 vCPUs (AMD EPYC)."]}}